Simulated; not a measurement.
{"formula": "MgRhF6", "space_group": "R-3", "property": "electronic permittivity and Born charges", "method": {"name": "HSE06 perturbation theory, with the ions held, on the structure from r²SCAN, in its magnetic order", "program": "dft", "known_error": "In our tests of HSE06 on 15 magnetic insulators, beside four in which it gave no value or didn't finish, the electronic permittivity was typically 6% from the measured one, and no crystal's mean error was much over 10%, except in two compounds of Eu, whose values were 20 and 51% too high, but no tested crystal had a moment on a 4d or 5d metal."}, "notes": ["The indices and the reflectance, at normal incidence, hold well below the gap and above the vibrations, and the polarisability is by Clausius and Mossotti's relation. A single permittivity is a mean over directions, and the single index and the reflectance follow from the mean electronic permittivity. The principal indices are listed lowest first, and the birefringence is their spread.", "Tensors have x along a and y in the plane of a and b, and a Born tensor is that of the atom at its site's listed position, with a row for each direction of the field.", "The structure's stability wasn't tested in HSE06.", "The remaining notes are on the crystal's structure and ground state.", "r²SCAN can choose the wrong magnetic order, or give one to a crystal that really has none."], "caution": "Some of these results are doubtful; see the notes after them.", "structure": {"cell": {"a": 4.996, "c": 13.551}, "sites": [["Mg", "3a", 0, 0, 0], ["Rh", "3b", 0, 0, 0.5], ["F", "18f", 0.0089, 0.3707, 0.2491]], "relaxed_in": "r²SCAN", "starting_structure": "a calculated one from the Materials Project"}, "values": {"electronic_permittivity": 2.54, "refractive_index": 1.59, "principal_refractive_indices": [1.589, 1.589, 1.605], "birefringence": 0.016, "reflectance_below_the_gap": 0.052, "electronic_polarisability_Å3_per_formula_unit": 7.91, "electronic_permittivity_tensor": [[2.52, 0, 0], [0, 2.52, 0], [0, 0, 2.58]], "born_charges_e": [{"site": "Mg", "mean": 2.54, "tensor": [[2.44, -0.55, 0], [0.55, 2.44, 0], [0, 0, 2.74]]}, {"site": "Rh", "mean": 3.63, "tensor": [[3.63, 0.1, 0], [-0.1, 3.63, 0], [0, 0, 3.62]]}, {"site": "F", "mean": -1.03, "tensor": [[-1.0, -0.4, 0.49], [-0.55, -1.02, 0.51], [0.54, 0.46, -1.06]]}]}, "ground_state": {"method": "r²SCAN", "program": "dft", "energy_above_hull_meV_per_atom": 0, "magnetic_order": "ferromagnetic", "kind_of_order_is_decided_in_this_method": false}, "notes_on_the_results": {"notes": ["Where the gap without exact exchange is narrow or closed, as it is here, HSE06's electronic permittivity can be far off.", "The remaining notes are on the crystal's structure and ground state.", "The magnetic order is undecided, since the lowest states are too close to rank with confidence.", "The gap depends on the order: in r²SCAN and on the same k-points, another state, with opposed spins and no net moment, has a gap that is 0.11 eV wider.", "Without a U, the gap in r²SCAN of a compound with moments on an open d shell can be several times too narrow.", "The ground state leaves out spin–orbit coupling, which is strong on Rh, and can change or remove the moments, and with them the order and any gap."]}, "run_times": {"this_property": ["HSE06 single point (8 atoms, 98 k-points, spin-polarised): 44 s on 16 vCPUs (Intel Xeon).", "HSE06 DFPT permittivity and Born charges with their ground state (8 atoms, 98 k-points, spin-polarised): 10 min on 16 vCPUs (Intel Xeon).", "Together these used 3.0 vCPU-hours."]}}